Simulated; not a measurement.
{"molecule": "Ga(OH)2", "what": "The cross section and rate for the ionisation of dihydroxogallium by electrons, with its polarisability, in the gas", "formula": "H2GaO2", "ligands": {"OH": "hydroxo"}, "about": "Each species is calculated as one molecule in vacuum, in its lowest form found. Molecules are chosen to fill series, and some have never been made.", "series": ["The ions of M(OH)2, in the gas", "The ions of Ga(OH)X, in the gas", "The ions of GaX2, in the gas", "The ions of GaH₂₋ₙ(OH)ₙ, in the gas", "The ions of GaMe₂₋ₙ(OH)ₙ, in the gas", "The ions of GaF₂₋ₙ(OH)ₙ, in the gas", "The ions of GaCl₂₋ₙ(OH)ₙ, in the gas", "The ions of Ga(OH)ₙ, in the gas"], "method": {"structure": "The lowest form found of the neutral, a doublet, from starts that the learned potential OrbMol-v2 proposed. It was relaxed in ωB97X-D3(BJ), in PySCF.", "cross_section": "The binary-encounter-Bethe (BEB) model of Kim and Rudd (Phys. Rev. A 50, 3954), a formula with no fitted constant, on the binding and kinetic energies of Hartree–Fock orbitals from PySCF 2.15.1. Those are in def2-TZVP. The level with the largest share (99%) of the orbital that ωB97X-D3(BJ)'s ion lacks is moved to ωB97M-V's vertical ionisation energy, as is any that lies above that, and the others keep Hartree–Fock's energies, which are often too deep. The rates depend strongly on those levels, so they're rougher than the peak. It's the total over all the ions that a collision gives, but leaves out excitation followed by autoionisation. Orbitals of like energies are listed together. Atoms beyond Ne have that basis uncontracted, and SBKJC core potentials, after Huo and Kim (Chem. Phys. Lett. 319, 576). Ionisation from those cores is left out.", "on_G₀W₀'s_levels": "The same sum, on ωB97X-D3(BJ)'s orbitals in that basis, with their binding energies from PySCF's G₀W₀ (density-fitted, by analytic continuation), and with no level moved. Each estimates a band of the photoelectron spectrum, without spin–orbit coupling, though beyond about 20 eV a real band often breaks up into satellites. Levels that DFT puts deeper than 40 eV only keep DFT's energies, and are marked so. A level's make-up is Löwdin's, in the free atoms' orbitals. Each spin has levels of its own, which only roughly stand for the ion's multiplets.", "dipole_and_polarisability": "ωB97M-V without its VV10 term, in PySCF, with all electrons in x2c-TZVPPall and diffuse functions. The polarisability is the electronic part alone, from the dipole in small static fields."}, "checks_against_measurements": ["On 13 measured peak cross sections of main-group molecules (etchants, CO2 and halides of Si, Ga, Ge and Sn), BEB on Hartree–Fock's levels is off by a mean of 1.54 Å² (20.6%), and it misses the limits that were set beforehand (20% in values, 50% in their differences, and 85% of those with the right sign). Its mean signed error is -9.8%, and its largest is 3.71 Å². Its differences between related molecules are 38% off, and 10 of the 11 that are clearly not zero have the right sign. On those 13, BEB on G₀W₀'s levels is off by 22.7%, and misses the limits too. On 7 more (alcohols, oxides of nitrogen and C2H2), which are too few to judge, the two are off by 12.5% and 20.6%, or 16.1% and 19.5% with a rough value for SiMe4.", "The rates, and the cross sections away from the peak, aren't checked.", "On 240 measured photoelectron bands up to 20 eV, of 50 small closed-shell molecules with no metal (matched in order), G₀W₀ is off by a mean of 0.24 eV (1.6%) and at most 1.0 eV, which passes the limit of 3% that was set beforehand. On 58 measured first bands of closed shells, many with heavy atoms, G₀W₀ is off by a mean of 0.15 eV (1.3%) and at most 0.5 eV, which passes the limit of 3% that was set beforehand. Radicals' aren't checked.", "On 16 measured polarisabilities (of hydrides, halides, three metallocenes and OsO4), ωB97M-V is off by a mean of 0.31 Å³ (3.6%), which passes the limit of 6% that was set beforehand, as do its trends. It had no case like this one, so this counts as unchecked."], "vertical_ionisation_energy_eV": {"ωB97M-V": 8.82, "PBE0-D3(BJ)": 8.81, "r²SCAN-D4": 8.83, "B2GP-PLYP-D3(BJ)": 8.72, "CCSD(T)": 8.72}, "Hartree–Fock_orbitals_[binding_eV,kinetic_eV,electrons]": [[9.4, 34.7, 1, "moved to the ionisation energy"], [13.0, 60.8, 3], [13.6, 56.3, 2], [14.0, 55.6, 1], [14.5, 61.3, 1], [15.4, 53.7, 1], [16.9, 61.8, 2], [18.6, 48.2, 2], [32.0, 324.0, 4], [32.4, 351.2, 6], [35.5, 104.3, 2], [35.7, 93.2, 2], [123.5, 166.7, 6], [179.5, 88.6, 2], [559.0, 794.5, 4]], "BEB_cross_section_Å²": {"10 eV": 0.101, "12 eV": 0.273, "15 eV": 0.722, "20 eV": 1.93, "30 eV": 3.79, "50 eV": 5.59, "70 eV": 6.21, "100 eV": 6.35, "200 eV": 5.52, "500 eV": 3.6, "1000 eV": 2.31}, "its_peak": {"eV": 92, "Å²": 6.36}, "BEB_rate_coefficient_for_Maxwellian_electrons_m³_per_s": {"kT = 2 eV": {"value": 1.5e-16, "with_the_methods'_highest_and_lowest_ionisation_energies": [1.5e-16, 1.6e-16]}, "kT = 3 eV": {"value": 1.1e-15, "with_the_methods'_highest_and_lowest_ionisation_energies": [1.1e-15, 1.2e-15]}, "kT = 5 eV": {"value": 7.2e-15, "with_the_methods'_highest_and_lowest_ionisation_energies": [7.2e-15, 7.3e-15]}, "kT = 10 eV": {"value": 3.9e-14, "with_the_methods'_highest_and_lowest_ionisation_energies": [3.9e-14, 3.9e-14]}}, "on_G₀W₀'s_levels": {"G₀W₀_levels_[binding_eV,kinetic_eV,electrons,make-up]": [[8.8, 42.8, 1, "42% Ga 4s, 33% O 2p"], [11.5, 64.9, 2, "99% O 2p"], [12.1, 57.7, 3, "88% O 2p"], [12.9, 62.4, 1, "92% O 2p"], [13.0, 55.7, 1, "71% O 2p"], [13.8, 53.6, 1, "65% O 2p"], [15.8, 69.7, 2, "72% O 2p"], [17.4, 49.5, 2, "67% O 2p"], [26.8, 347.3, 10, "97% Ga 3d"], [30.6, 82.7, 4, "70% O 2s"], [105.4, 165.5, 6, "100% Ga 3p", "DFT's"], [156.3, 87.9, 2, "100% Ga 3s", "DFT's"], [522.7, 793.9, 4, "100% O 1s", "DFT's"]], "BEB_cross_section_Å²": {"10 eV": 0.0929, "12 eV": 0.272, "15 eV": 1.04, "20 eV": 2.47, "30 eV": 4.51, "50 eV": 6.53, "70 eV": 7.19, "100 eV": 7.3, "200 eV": 6.33, "500 eV": 4.12, "1000 eV": 2.64}, "its_peak": {"eV": 90, "Å²": 7.32}, "BEB_rate_coefficient_for_Maxwellian_electrons_m³_per_s": {"kT = 2 eV": 1.9e-16, "kT = 3 eV": 1.4e-15, "kT = 5 eV": 9e-15, "kT = 10 eV": 4.7e-14}, "agreement": "Its first level, at 8.77 eV, is 1% below ωB97M-V's vertical ionisation energy. Its peak is 15% above that on Hartree–Fock's levels, and its rate at kT = 3 eV is 26% above theirs."}, "in_ωB97M-V": {"dipole_moment_D": 3.07, "mean_polarisability_Å³": 6.44}, "atoms_in_ωB97X-D3(BJ)_Å": "Ga 0.000 0.000 0.000; O 0.135 1.341 -1.189; H 1.030 1.515 -1.493; O -1.682 -0.308 0.554; H -1.769 -1.035 1.176", "run_times": ["ωB97X-D3(BJ) relaxations of a neutral species, with its vibrations, and its single points in four functionals and with spin–orbit coupling, and its ions at that structure, its Hartree–Fock orbitals and its dipole in small fields, in PySCF (5 atoms): 227 s on 4 vCPUs (Intel Xeon).", "ωB97X-D3(BJ) single points of a neutral and its cation, with the neutral's Hartree–Fock orbitals and G0W0 levels, in PySCF (5 atoms): 33 s on 4 vCPUs (AMD EPYC)."]}